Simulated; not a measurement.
{"material": "Y on Ga₂AsP(110)", "family": "semiconductors under one contact", "design": {"semiconductor": "Ga2AsP", "face": "(110)", "contact": "Y"}, "name": "Y on Ga₂AsP(110)", "semiconductor": "Ga2AsP", "semiconductor_face": "(110)", "contact": "Y", "contact_structure": "hcp", "contact_space_group": "P6_3/mmc", "spin": "none, so any magnetic order is left out", "terminating_element": null, "segregated_element": null, "method": "Periodic cells of alternating semiconductor and contact, each with two interfaces and its own orientation of the contact, which takes the strain. The learned potential PET-MAD chose each cell's endings and arrangement. Our DFT code then relaxed all but the semiconductor's middle in r²SCAN (PAW, 480 eV). A barrier joins r²SCAN's Fermi level to the bulk's HSE06 band edges through the electrostatic potential in that middle, with spin–orbit coupling in the valence edge. It and the interface energy are means of the cell's two interfaces. The interface energy is against the bulk semiconductor and the strained contact, whose strain energy is the learned potential's, at the chemical potentials given, which are in the middle of any range that is left free, and against the pure element for any added atoms. That with no reservoir has each cell at the potentials that favour it least, of those that the two crystals allow with the difference between the two mixed elements held as given. A relaxation has settled once its forces are under 0.12 eV/Å and the next step promises under 0.03 eV, or once they are under 0.35 eV/Å and two steps have gained under 0.03 eV.", "check_against_measurements": {"summary": "The calculated electron barriers were compared with 84 published values, for cleanly laid metals and a few silicides on 16 semiconductors, and their difference between two semiconductors under one contact was 0.42 eV off (root mean square), or 0.38 eV without two partly finished cases. Diamond, SiC, GaN and ZnO were then set aside, as their barriers had been 0.6 to 1.2 eV off in separate checks of changing the contact, and on the other eleven it was 0.30 eV off, against 0.58 eV for predicting none, with barriers that were 0.16 eV too low on average, and nearly 0.4 eV on ZnS, ZnTe and CdTe. The difference between two contacts on one III–V crystal was worse than predicting none, and so was that between two nitrides or other such compounds on Si or Ge. On Ge, counting a later comparison, six of the seven contacts that were calculated under 0.35 eV measure 0.49 to 0.60. The ordered alloys, InAs, GaSb, AlSb, AlP, BP, BAs, BeTe, CdSe, the polar faces of CdS, compound contacts on any of these but Si and Ge, hole barriers, interface energies and the effect of changing the face are unchecked.", "properties": {"electron barrier": {"bar": "missed, with an error in a change of 0.42 eV, against a bar of 0.40 and 1.50 for predicting no change, once two partly finished cases are counted", "least_change_taken_as_resolved": "0.45 eV"}}, "failed": {"a barrier's change between two contacts on one III–V crystal": "an error in a change of 0.22 eV, against a bar of 0.40 and 0.17 for predicting no change", "a barrier's change between two nitrides or other such compounds on Si or Ge": "an error in a change of 0.36 eV, against a bar of 0.40 and 0.26 for predicting no change"}}, "notes": ["arsenic's chemical potential is against its layers as r²SCAN relaxed them, which lie much further apart than in grey arsenic", "every interface is clean and at 0 K; the search lets the outer 3 to 4 Å of each crystal mix, which for a reactive metal can take up most or all of the contact, as that may be only 11 Å thick", "the search is short and can miss the lowest arrangement, and the barriers have no image lowering or band bending", "the k-mesh is shifted to leave out the zone's centre, so states at a band's very edge aren't sampled; a negative barrier means that the Fermi level lies in the band, and its size is rough", "VASP supplied the band edges' small steps from the k-mesh to the true extrema, and the spin–orbit shift", "the two mixed elements' chemical potentials differ as the energies of formation of GaAs and GaP do, or as nearly as the contact allows", "Ga₂AsP is an ordered crystal, which stands for the alloy with equal parts"], "caution": "Some of these results are doubtful; see the notes after them.", "electron_barrier_eV": 1.15, "hole_barrier_eV": 0.65, "hse06_band_gap_eV": 1.81, "interface_energy_J_per_m2": -3.77, "interface_energy_with_no_reservoir_J_per_m2": -3.45, "values_are": "means over the cells", "cells_without_a_result": 0, "barrier_standard_error_eV": 0.47, "barrier_standard_error_is": "from the difference between a cell's two interfaces", "chemical_potentials_against_the_elements_eV": {"Ga": -0.44, "As": -0.44, "P": -0.59, "Y": 0.0}, "cells": [{"contact_face": "(10-10)", "contact_strains_percent": [6.7, -2.4], "area_angstrom2": 43.7, "formula": "As14Ga26P16Y17", "electron_barrier_eV": 1.15, "hole_barrier_eV": 0.65, "interface_energy_J_per_m2": -3.77, "rough_electron_barriers_at_the_semiconductors_upper_and_lower_faces_from_the_field_in_its_middle_eV": [0.69, 1.62], "depth_of_the_deepest_atom_whose_bonding_differs_from_the_bulks_angstrom": 3.9, "k_mesh": [4, 4, 1], "largest_force_eV_per_angstrom": 0.064, "relaxation_settled": true, "thickest_mixed_layer_angstrom": 6.2, "contact_atoms": 17, "contact_atoms_over_3.6_angstrom_from_the_semiconductors": 0, "structure_from_the_learned_potential": {"lattice_angstrom": [[3.93, 5.561, 0.0], [-3.93, 5.561, 0.0], [-2.115, -1.016, 38.982]], "species": ["P", "Y", "Y", "Y", "Y", "As", "As", "P", "P", "Y", "Y", "Ga", "Ga", "Ga", "Ga", "As", "As", "Ga", "P", "Ga", "P", "As", "Ga", "As", "Ga", "Ga", "P", "Ga", "P", "As", "Ga", "As", "Ga", "Ga", "P", "Ga", "P", "As", "Ga", "As", "Ga", "Ga", "P", "Ga", "P", "As", "As", "Ga", "Ga", "Ga", "Ga", "P", "P", "Ga", "As", "As", "Y", "Ga", "P", "Y", "Y", "P", "Ga", "Y", "Ga", "Y", "Y", "Y", "P", "Y", "Y", "Y", "Y"], "cartesian_positions_angstrom": [[1.96, 5.507, -15.072], [-1.958, 8.316, -14.954], [1.967, 8.262, -14.965], [-0.049, 11.083, -12.97], [0.043, 5.524, -12.974], [-0.003, 2.74, -12.924], [0.008, 8.302, -12.919], [-1.966, 5.486, -11.061], [1.964, 5.487, -11.022], [-1.965, 8.256, -10.82], [1.968, 8.279, -10.805], [0.01, 0.588, -9.527], [-0.016, 6.149, -9.524], [1.97, 8.166, -7.895], [-1.957, 8.17, -7.902], [0.003, 4.19, -7.947], [0.008, 9.754, -7.946], [0.002, 0.026, -5.919], [-1.964, 6.949, -5.883], [-0.001, 5.586, -5.92], [1.966, 6.946, -5.88], [0.0, 9.732, -3.931], [-1.965, 8.293, -3.931], [0.0, 4.171, -3.931], [1.965, 8.293, -3.931], [0.0, 0.049, -1.965], [-1.965, 6.951, -1.965], [0.0, 5.61, -1.965], [1.965, 6.951, -1.965], [0.0, 9.732, 0.0], [-1.965, 8.293, 0.0], [0.0, 4.171, 0.0], [1.965, 8.293, 0.0], [0.0, 0.049, 1.965], [-1.965, 6.951, 1.965], [0.0, 5.61, 1.965], [1.965, 6.951, 1.965], [0.0, 9.732, 3.931], [-1.965, 8.293, 3.931], [0.0, 4.171, 3.931], [1.965, 8.293, 3.931], [-0.005, 0.044, 5.899], [-1.963, 6.938, 5.888], [-0.003, 5.607, 5.878], [1.954, 6.95, 5.91], [0.026, 4.098, 7.811], [-0.03, 9.759, 7.905], [1.925, 8.321, 7.846], [-1.925, 8.241, 7.858], [-0.083, 5.512, 9.717], [0.022, 11.243, 9.847], [1.9, 6.971, 9.841], [-1.955, 6.992, 9.848], [-1.864, 2.939, 11.666], [0.065, 4.282, 11.906], [-0.078, 9.936, 11.932], [-0.533, 7.118, 12.232], [-0.048, 0.546, 13.726], [1.82, 7.204, 13.903], [1.754, 4.32, 14.201], [-1.87, 4.367, 14.376], [-2.059, 7.18, 14.414], [-0.146, 10.037, 16.252], [0.044, 7.22, 16.287], [0.02, 4.454, 16.538], [-0.106, 1.702, 16.473], [-2.119, 4.474, 18.441], [2.006, 4.526, 18.546], [1.843, 7.28, 18.465], [-0.042, 1.761, 20.336], [-0.176, 7.218, 20.335], [-2.254, 4.496, 22.072], [1.977, 4.478, 22.107]]}, "structure_relaxed_in_r2scan": {"lattice_angstrom": [[3.93, 5.561, 0.0], [-3.93, 5.561, 0.0], [-2.086, -0.913, 39.09]], "species": ["P", "Y", "Y", "Y", "Y", "As", "As", "P", "P", "Y", "Y", "Ga", "Ga", "Ga", "Ga", "As", "As", "Ga", "P", "Ga", "P", "As", "Ga", "As", "Ga", "Ga", "P", "Ga", "P", "As", "Ga", "As", "Ga", "Ga", "P", "Ga", "P", "As", "Ga", "As", "Ga", "Ga", "P", "Ga", "P", "As", "As", "Ga", "Ga", "Ga", "Ga", "P", "P", "Ga", "As", "As", "Y", "Ga", "P", "Y", "Y", "P", "Ga", "Y", "Ga", "Y", "Y", "Y", "P", "Y", "Y", "Y", "Y"], "cartesian_positions_angstrom": [[1.957, 5.363, -15.096], [-1.971, 8.179, -15.043], [1.969, 8.12, -15.066], [-0.067, 10.944, -12.949], [0.062, 5.384, -12.95], [-0.007, 2.593, -13.048], [0.001, 8.156, -13.049], [-1.969, 5.294, -11.088], [1.959, 5.299, -11.028], [-1.97, 8.092, -10.943], [1.964, 8.122, -10.923], [0.0, 0.549, -9.567], [-0.012, 6.115, -9.558], [1.963, 8.162, -7.925], [-1.96, 8.213, -7.912], [-0.013, 4.206, -7.941], [0.014, 9.772, -7.937], [-0.001, 0.036, -5.91], [-1.964, 6.957, -5.879], [0.001, 5.594, -5.913], [1.964, 6.954, -5.868], [0.0, 9.732, -3.931], [-1.965, 8.293, -3.931], [0.0, 4.171, -3.931], [1.965, 8.293, -3.931], [0.0, 0.049, -1.965], [-1.965, 6.951, -1.965], [0.0, 5.61, -1.965], [1.965, 6.951, -1.965], [0.0, 9.732, 0.0], [-1.965, 8.293, 0.0], [0.0, 4.171, 0.0], [1.965, 8.293, 0.0], [0.0, 0.049, 1.965], [-1.965, 6.951, 1.965], [0.0, 5.61, 1.965], [1.965, 6.951, 1.965], [0.0, 9.732, 3.931], [-1.965, 8.293, 3.931], [0.0, 4.171, 3.931], [1.965, 8.293, 3.931], [-0.002, 0.046, 5.896], [-1.959, 6.943, 5.887], [-0.003, 5.601, 5.881], [1.955, 6.952, 5.903], [0.028, 4.098, 7.807], [-0.023, 9.765, 7.889], [1.929, 8.313, 7.842], [-1.919, 8.239, 7.859], [-0.071, 5.508, 9.726], [0.032, 11.245, 9.841], [1.908, 6.969, 9.82], [-1.937, 6.991, 9.838], [-1.841, 2.915, 11.655], [0.04, 4.315, 11.922], [-0.076, 9.978, 11.943], [-0.502, 7.15, 12.254], [-0.037, 0.68, 13.572], [1.813, 7.235, 13.892], [1.81, 4.355, 14.178], [-1.939, 4.4, 14.31], [-2.06, 7.223, 14.368], [-0.134, 9.998, 16.353], [0.052, 7.216, 16.221], [-0.023, 4.455, 16.437], [-0.121, 1.674, 16.396], [-2.071, 4.447, 18.484], [1.893, 4.529, 18.549], [1.874, 7.271, 18.404], [-0.116, 1.722, 20.346], [-0.122, 7.272, 20.279], [-2.175, 4.543, 22.113], [1.931, 4.462, 22.127]]}}], "notes_on_the_results": {"notes": ["in cell 1 the two interfaces together are rich in the semiconductor's anions, as the search could choose among a face's endings and add atoms; a real contact with fewer to draw on could have another barrier", "in cell 1 none of the contact's atoms is clear of the semiconductor's, so the Fermi level is the reacted layer's, which needn't be a metal", "in its cell the two crystals have mixed, so the interface isn't abrupt: the barrier there is that of the mixed layer found, and not of the contact's own crystal and face, and the interface energy includes the heat of that reaction, as far as this thin cell and short search let it go", "the search could add or remove atoms at the chemical potentials given, as if from a reservoir, and the interface energy includes what that gained; had the two crystals been their only source, with pure elements left over or the alloy's proportions shifted, the same cells would give −3.45 J/m², or less if those elements reacted in turn", "in cell 1 the thin contact has sheared, changed its structure or lost its order, as most atoms in its middle have left its crystal's sites, and the interface energy includes what that gained"]}, "run_times": ["structure search with the learned potential PET-MAD, 2 runs (73 to 113 atoms): 329 to 409 s each on 16 vCPUs (AMD EPYC).", "r²SCAN relaxation in our DFT code (73 atoms): 97 s on 16 vCPUs (Intel Xeon).", "r²SCAN single point in our DFT code (73 atoms): 354 s on 16 vCPUs (AMD EPYC)."]}